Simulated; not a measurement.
{"formula": "RbK3Ru2O8", "space_group": "P-3m1", "property": "effective masses", "method": {"name": "r²SCAN without spin–orbit coupling or phonons, as the bare bands' conductivity masses, averaged over each edge's carriers at 300 K", "program": "The DFT code and BoltzTraP2 26.3.1"}, "notes": ["A carrier's mass is the harmonic mean over directions.", "The distance to the next band is the least at one k-point, among the states within 0.1 eV of the edge.", "The masses are averaged over magnetic domains.", "The moments are held in their order, which a real crystal may have lost at 300 K. Another order, even of nearly the same energy, can halve or double a heavy mass.", "The remaining notes are on the crystal's structure and ground state.", "r²SCAN can choose the wrong magnetic order, or give one to a crystal that really has none."], "caution": "Some of these results are doubtful; see the notes after them.", "structure": {"cell": {"a": 6.15, "c": 8.33}, "sites": [["Rb", "1a", 0, 0, 0], ["K", "1b", 0, 0, 0.5], ["K", "2d", "1/3", "2/3", 0.1804], ["Ru", "2d", "1/3", "2/3", 0.6891], ["O", "2d", "1/3", "2/3", 0.4795], ["O", "6i", 0.1793, 0.8207, 0.7707]], "relaxed_in": "r²SCAN", "starting_structure": "a calculated one from the Alexandria database"}, "values": {"electron_mass_mₑ": 6.3, "electron_masses_by_direction_mₑ": {"in the ab plane": 5.2, "along c": 11}, "electron_density_of_states_mass_mₑ": 6.0, "effective_density_of_conduction_states_at_300_K_per_cm3": 3.6e+20, "distance_to_the_next_conduction_band_of_its_spin_eV": 0.0, "hole_mass_mₑ": 17, "hole_masses_by_direction_mₑ": {"in the ab plane": 13, "along c": 42}, "hole_density_of_states_mass_mₑ": 14, "effective_density_of_valence_states_at_300_K_per_cm3": 1.3e+21, "distance_to_the_next_valence_band_of_its_spin_eV": 0.0}, "ground_state": {"method": "r²SCAN", "program": "dft", "energy_above_hull_meV_per_atom": 67, "magnetic_order": "antiferromagnetic"}, "notes_on_the_results": {"notes": ["The gap of these bands, 1.27 eV, is well under HSE06's, 2.58, so their edges may be other states than the real ones, or have other shapes.", "The magnetic cell is twice as large as the crystal's primitive cell. That folds the bands, so the next band can be the same one, brought from another wavevector.", "The remaining notes are on the crystal's structure and ground state.", "Without a U, the gap in r²SCAN of a compound with moments on an open d shell can be several times too narrow.", "The ground state leaves out spin–orbit coupling, which is strong on Ru, and can change or remove the moments, and with them the order and any gap."], "on_the_method": {"known_error": "We have no test on magnets or on bands as narrow as its electrons' and holes', whose masses depend strongly on the functional, and whose real carriers often hop as small polarons."}}, "run_times": {"this_property": ["r²SCAN single point with band energies, 6 runs (28 atoms, 72 k-points, spin-polarised): from 25 s (bands at 31 k-points) to 3.5 min (bands at 320 k-points) on 16 vCPUs (Intel Xeon), summing to 11 min.", "BoltzTraP2, band interpolation and Boltzmann transport (28 atoms, 16 bands, 261 irreducible k-points): 5 s on 4 vCPUs (AMD EPYC).", "Together these used 2.9 vCPU-hours."]}}